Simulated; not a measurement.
{"formula": "Ba2Re6S11", "space_group": "R-3c", "property": "surface energy and band edges", "of": {"face": "(1 0 -1 4)", "termination": "S, with S at 0.21 Å, Re at 0.53 Å and S at 0.74 Å beneath it as cut"}, "method": {"name": "r²SCAN on a slab, with HSE06 for the band edges that are marked so", "program": "dft", "known_error": "In our tests on ten faces, ionisation energies were on average 0.4 eV off in HSE06 and 0.8 in r²SCAN, and up to 1.1 and 1.7 too low (MgO), and seven faces' affinities 0.3 and 0.4 eV off on average, and up to 0.9 and 1.2; the surface energy is untested."}, "notes": ["The band edges are the crystal's own, and leave out the face's states in the gap.", "The cut breaks 8.6 Ba–S (3.14 to 3.53 Å) and 2.9 Re–S (2.50 Å) bonds per nm², for the two new faces together.", "The slab is bare and stoichiometric. A learned potential (PET-OMat) chose its cut and starting positions, from which r²SCAN relaxed it, with its middle held. A reconstruction may have been missed.", "The remaining notes are on the crystal's structure and ground state.", "The gap in r²SCAN is typically 20 to 30% too narrow, by our tests.", "With spin–orbit coupling a gap in r²SCAN is usually too narrow, so it needn't be nearer the real one than the gap without."], "caution": "The crystal's structure or ground state is in some doubt; see the notes after the results.", "structure": {"cell": {"a": 9.247, "c": 32.119}, "sites": [["Ba", "12c", 0, 0, 0.1884], ["Re", "36f", 0.0216, 0.1721, 0.4664], ["S", "12c", 0, 0, 0.0908], ["S", "18e", 0.7315, 0, 0.25], ["S", "36f", 0.0133, 0.3872, 0.1968]], "relaxed_in": "r²SCAN", "starting_structure": "a measured one from the Crystallography Open Database", "slab": {"atoms": 114, "thickness_A": 17.0, "surface_cell": {"a": 9.25, "b": 15.12, "gamma": 90.0}}}, "values": {"surface_energy_J_per_m2": 0.47, "ionisation_energy_eV": 4.53, "electron_affinity_eV": 2.96, "ionisation_energy_hse06_eV": 4.81, "electron_affinity_hse06_eV": 2.75, "gap_at_face_eV": 0.95, "empty_surface_states_below_conduction_bottom_eV": 0.61, "tensile_surface_stress_averaged_over_directions_N_per_m": 0.6, "outer_atoms_move_out_from_slab_middle_A": {"S": -0.02}}, "ground_state": {"method": "r²SCAN", "program": "dft", "energy_above_hull_meV_per_atom": 0, "magnetic_order": "none"}, "notes_on_the_results": {"notes": ["The values leave out spin–orbit coupling, which takes the crystal's gap from 1.57 to 1.47 eV, and can move both band edges.", "The remaining notes are on the crystal's structure and ground state.", "The ground state's band edges weren't searched for again with spin–orbit coupling, so its gap with that may be too wide."]}, "run_times": {"this_property": ["The learned potential PET-OMat, first guess at the structure, which DFT may not use (38 atoms): 9 s on 4 vCPUs (Intel Xeon).", "The learned potential PET-OMat, screening and relaxations of candidate slabs, 5 runs: from 1.9 min (at most 128 atoms, 1 face) to 8.8 min (at most 128 atoms, 11 faces) on 16 vCPUs, summing to 22 min.", "r²SCAN relaxation in a fixed cell, 4 runs (cell with vacuum, 5 steps): from 44 s (76 atoms, 4 k-points) to 89 s (114 atoms, 6 k-points) on 16 vCPUs (AMD EPYC), summing to 3.9 min.", "r²SCAN single point, 19 runs: from 20 s (38 atoms, 60 k-points) to 5.0 min (114 atoms, 30 k-points, cell with vacuum) on 16 vCPUs, summing to 29 min.", "r²SCAN single point, 4 runs (38 atoms): from 38 s (3×3×3 k-mesh) to 63 s (30 k-points) on 4 vCPUs (Intel Xeon), summing to 3.5 min.", "r²SCAN single point with band energies, 2 runs (114 atoms, cell with vacuum): 2.8 min (12 k-points, bands at 14 k-points) and 2.9 min (8 k-points, bands at 12 k-points) on 16 vCPUs (AMD EPYC).", "r²SCAN single point with band energies (38 atoms, 16 k-points, bands at 1 k-point): 21 s on 4 vCPUs (Intel Xeon).", "HSE06 single point with band energies (38 atoms, 16 k-points, bands at 3 k-points): 67 s on 32 vCPUs (Intel Xeon).", "HSE06 single point, 2 runs (76 atoms, 4 k-points, cell with vacuum): 3.0 to 7.2 min each on 16 vCPUs.", "Together these used 20 vCPU-hours.", "These runs were for 6 cuts of its faces together."]}}